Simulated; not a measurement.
{"formula": "PtAg2", "space_group": "P-3m1", "property": "Bader charges", "method": {"name": "r²SCAN, with Bader's analysis of the density", "program": "our DFT code", "known_error": "In our tests on over 100 crystals, our DFT code's and VASP's mean charges of an element differed by 0.01 e in the median, and by about 0.3 e at most, in perchlorates, where our DFT code's match a calculation with all the electrons."}, "notes": ["A Bader charge is not an oxidation state: in a salt it's usually smaller, and in an alloy it also counts how the atoms share the space.", "Our own script averages the atoms' charges, and gives any maximum of the density on a bond between two like atoms of a non-metal or metalloid to those atoms.", "Electrons between the atoms, as in an electride, count as an atom's unless the density has a maximum there.", "The values leave out spin–orbit coupling."], "values": {"mean_charges_e": {"Pt": -0.25, "Ag": 0.12}, "mean_basin_volumes_Å3": {"Pt": 17.6, "Ag": 15.7}}, "structure": {"cell": {"a": 2.819, "c": 7.112}, "sites": [["Pt", "1a", 0, 0, 0], ["Ag", "2d", "1/3", "2/3", 0.3321]], "relaxed_in": "r²SCAN", "starting_structure": "a calculated one from the Alexandria database"}, "ground_state": {"method": "r²SCAN", "program": "our DFT code", "energy_above_hull_meV_per_atom": 0, "magnetic_order": "none"}, "run_times": {"this_property": ["Our DFT code, r²SCAN single point with Bader charges (3 atoms, 4,608 k-points): 13 s on 4 vCPUs (AMD EPYC)."]}}